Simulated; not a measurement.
{"formula": "Ni2RuGa3", "space_group": "P4/mmm", "property": "electric field gradients and quadrupole couplings", "method": {"name": "r²SCAN", "program": "our DFT code", "known_error": "In our tests on 74 crystals, 83 quadrupole couplings of various elements lay typically 10% from the measured ones, and within 25% four times in five, though small ones can be far off."}, "notes": ["The gradients are for atoms at rest. Vzz is the tensor's principal value of largest size. A coupling is the size of eQVzz/h, for the isotope's tabulated quadrupole moment Q (Stone, IAEA, INDC(NDS)-0833, 2021). A site's number counts its element's sites in the structure's order.", "The gradient at Ni is less sure than the known error says. In our repeats of gradients over 0.3 × 10²¹ V/m² that passed our other checks, our DFT code's and VASP's sizes differed by over a quarter at 17 of 48 sites of Ni and 12 of 44 of Ir, against 4% of all others."], "caution": "Some of these results are doubtful; see the notes after them.", "values": {"sites": {"Ni": {"Vzz_1e21_V_per_m2": -1.88, "asymmetry": 0.0, "isotope": "61Ni", "quadrupole_coupling_size_MHz": 7.36, "highest_NQR_line_MHz": 3.68}, "Ru": {"Vzz_1e21_V_per_m2": 2.74, "asymmetry": 0.0, "isotope": "101Ru", "quadrupole_coupling_size_MHz": 30.5, "highest_NQR_line_MHz": 9.14}, "Ga1": {"Vzz_1e21_V_per_m2": 0.59, "asymmetry": 0.0, "Vzz_axis": "along c (towards a neighbouring Ga)", "isotope": "69Ga", "quadrupole_coupling_size_MHz": 2.42, "highest_NQR_line_MHz": 1.21}, "Ga2": {"Vzz_1e21_V_per_m2": 0.88, "asymmetry": 0.0, "Vzz_axis": "along c (towards a neighbouring Ga)", "isotope": "69Ga", "quadrupole_coupling_size_MHz": 3.62, "highest_NQR_line_MHz": 1.81}}}, "structure": {"cell": {"a": 3, "c": 8.344}, "sites": [["Ni", "2g", 0, 0, 0.342], ["Ru", "1a", 0, 0, 0], ["Ga", "1d", 0.5, 0.5, 0.5], ["Ga", "2h", 0.5, 0.5, 0.1722]], "relaxed_in": "r²SCAN", "starting_structure": "a calculated one from the Alexandria database"}, "ground_state": {"method": "r²SCAN", "program": "our DFT code", "energy_above_hull_meV_per_atom": 38, "magnetic_order": "none"}, "notes_on_the_results": {"notes": ["By Löwdin's projections, Ga1's p orbital along the axis of Vzz holds 0.81 electrons, and the two across it 0.83 each on average; Ga2's p orbital along the axis of Vzz holds 0.75 electrons, and the two across it 0.77 each on average. These counts move charge from anions to cations, so they compare only between sites with like neighbours, and to about 0.03 electron. In our tests an imbalance of under 0.2 electron followed the gradient poorly.", "At Ni and Ru, a coarser mesh of k-points may change the gradient by up to a quarter, or by 0.04 × 10²¹ V/m² where it is small."]}, "run_times": {"this_property": ["Our DFT code, r²SCAN single point with electric field gradients (6 atoms, 5,054 k-points): 10 s on 16 vCPUs (AMD EPYC).", "Our DFT code, r²SCAN single point with electric field gradients (6 atoms, 2,420 k-points): 18 s on 4 vCPUs (AMD EPYC).", "Our DFT code, r²SCAN single point (6 atoms, 1,152 k-points): 17 s on 4 vCPUs (AMD EPYC).", "Together these used 5.0 vCPU-minutes."]}}